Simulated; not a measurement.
{"formula": "NbV2Se2S4", "space_group": "P3m1", "property": "electric field gradients and quadrupole couplings", "method": {"name": "r²SCAN+rVV10", "program": "dft", "known_error": "In our tests on 74 crystals, none a known magnet or with a U, 83 quadrupole couplings lay typically 10% from the measured ones, but small ones can be far off, and in four salts with nearly degenerate d orbitals Fe's Mössbauer splittings were mostly 1.6 to 3 times too large."}, "notes": ["The gradients are for atoms at rest. Vzz is the tensor's principal value of largest size. A coupling is the size of eQVzz/h, for the isotope's tabulated quadrupole moment Q (Stone, IAEA, INDC(NDS)-0833, 2021). A site's number counts its element's sites in the structure's order.", "The gradients are those of the magnetic state, whose order, uneven filling of the orbitals or slight distortion can give a site a gradient or an asymmetry that the structure's symmetry forbids. Where it makes a site's atoms differ, the largest is given. An NQR line leaves out the hyperfine field of that order, which would split it.", "The remaining notes are on the crystal's structure and ground state.", "Without a U, r²SCAN+rVV10 can turn an insulating sulfide or selenide with moments into a metal, as r²SCAN did GaV₄S₈ in our tests, though most such metals had no gap in HSE06 either.", "r²SCAN+rVV10 can give a metal moments that are too large, or that the real one lacks, and can choose the wrong order."], "caution": "The crystal's structure or ground state is in some doubt; see the notes after the results.", "structure": {"cell": {"a": 3.285, "c": 19.127}, "sites": [["Nb", "1a", 0, 0, 0], ["V", "1a", 0, 0, 0.3572], ["V", "1b", "1/3", "2/3", 0.6706], ["Se", "1b", "1/3", "2/3", 0.0907], ["Se", "1b", "1/3", "2/3", 0.9094], ["S", "1a", 0, 0, 0.5946], ["S", "1a", 0, 0, 0.7466], ["S", "1b", "1/3", "2/3", 0.2812], ["S", "1b", "1/3", "2/3", 0.4334]], "relaxed_in": "r²SCAN+rVV10", "starting_structure": "a calculated one from the Alexandria database"}, "values": {"sites": {"Nb": {"Vzz_1e21_V_per_m2": -7.6, "asymmetry": 0.0, "Vzz_axis": "along c", "isotope": "93Nb", "quadrupole_coupling_size_MHz": 58.8, "highest_NQR_line_MHz": 9.8}, "V1": {"Vzz_1e21_V_per_m2": -6.61, "asymmetry": 0.0, "isotope": "51V", "quadrupole_coupling_size_MHz": 8.31, "highest_NQR_line_MHz": 1.78}, "V2": {"Vzz_1e21_V_per_m2": -6.66, "asymmetry": 0.0, "isotope": "51V", "quadrupole_coupling_size_MHz": 8.37, "highest_NQR_line_MHz": 1.79}, "Se1": {"Vzz_1e21_V_per_m2": -4.35, "asymmetry": 0.0}, "Se2": {"Vzz_1e21_V_per_m2": -3.7, "asymmetry": 0.0}, "S1": {"Vzz_1e21_V_per_m2": -5.21, "asymmetry": 0.0, "isotope": "33S", "quadrupole_coupling_size_MHz": 8.75, "highest_NQR_line_MHz": 4.37}, "S2": {"Vzz_1e21_V_per_m2": -4.97, "asymmetry": 0.0, "isotope": "33S", "quadrupole_coupling_size_MHz": 8.34, "highest_NQR_line_MHz": 4.17}, "S3": {"Vzz_1e21_V_per_m2": -5.27, "asymmetry": 0.0, "isotope": "33S", "quadrupole_coupling_size_MHz": 8.85, "highest_NQR_line_MHz": 4.43}, "S4": {"Vzz_1e21_V_per_m2": -5.28, "asymmetry": 0.0, "isotope": "33S", "quadrupole_coupling_size_MHz": 8.86, "highest_NQR_line_MHz": 4.43}}}, "ground_state": {"method": "r²SCAN+rVV10", "program": "dft", "energy_above_hull_meV_per_atom": 115, "magnetic_order": "ferrimagnetic", "kind_of_order_is_decided_in_this_method": false}, "notes_on_the_results": {"notes": ["By Löwdin's projections, Nb's d orbitals hold 4.17 electrons, and dxy + dx²−y² − (dxz + dyz)/2 − dz² is −0.01, with z along the axis of Vzz. These counts move charge from anions to cations, so they compare only between sites with like neighbours, and to about 0.03 electron. A positive imbalance makes Vzz more positive, but uneven p orbitals, which aren't counted, often outweigh it.", "At V1, V2, Se1, Se2, S1, S2, S3 and S4, a coarser mesh of k-points may change the gradient by up to a quarter, or by 0.04 × 10²¹ V/m² where it is small.", "The remaining notes are on the crystal's structure and ground state.", "The magnetic order is undecided, since the lowest states are too close to rank with confidence."]}, "run_times": {"this_property": ["r²SCAN+rVV10 single point with electric field gradients, 2 runs (9 atoms, spin-polarised): 54 s (1,444 k-points) and 82 s (3,125 k-points) on 16 vCPUs (AMD EPYC).", "r²SCAN+rVV10 single point (9 atoms, 900 k-points, spin-polarised): 91 s on 16 vCPUs (Intel Xeon).", "Together these used 61 vCPU-minutes."]}}